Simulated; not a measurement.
{"material": "amorphous Al₀.₆Zr₀.₄O₁.₇ on Si", "family": "amorphous insulators on silicon, germanium and other cubic channels", "design": {"channel": "Si", "host": "Al", "guest": "Zr", "share": 0.4, "nitrogen": 0}, "what": "one periodic stack of amorphous Al₀.₆Zr₀.₄O₁.₇ and Si(001), with two interfaces", "formula": "Al28Zr19O96Si88", "method": "A stack is periodic, with two abrupt interfaces on Si(001), and has no native oxide, interlayer, hydrogen or fixed charge. The insulator has just enough extra anions to take the electrons of the faces' cut bonds. The insulator was melted and quenched between the faces by the learned potential PET-MAD, with every mass set to 25 u, under restraints that keep the channel whole, its back bonds free of anions, the anions apart and the film unpolarised. Then r²SCAN relaxed it for up to about eight steps at one k-point, with the channel's inner planes held, and lined up the two sides by the potentials at their atoms. The insulator's edges are medians over 6 cells of the glass alone, which PET-MAD quenched and r²SCAN relaxed. They are from PBE0 with 1/ε∞ of exact exchange, in one snapshot of PET-MAD's zero-point and 300 K vibrations. The channel's edges are HSE06's at r²SCAN's lattice, with the valence edge raised as spin–orbit coupling raises r²SCAN's. The code is our DFT code, but for the channel's lattice and spin–orbit shift and the glass's ε∞, which are VASP's.", "check_against_measurements": {"summary": "This method failed its check, against internal photoemission from one group on 12 channels and photoemission from seven groups on silicon. Between channels, a change in the insulator's conduction edge over the channel's valence edge was 0.68 eV off (root mean square), where 0.5 was allowed and predicting no change gives 0.70. A change of insulator was 0.69 eV off for electrons, against 0.64, and 0.87 for holes, against 0.92. Without silica, both were about twice as far off as predicting no change. Against internal photoemission, the conduction edges of insulators other than silica lay 0.5 eV too low on silicon, on average, and 0.5 eV too high on germanium. Barriers for holes were 0.7 eV too high on average, and Al₂O₃'s and HfO₂'s on silicon 0.9 to 2.3 eV too high. Nine of the alloy channels weren't compared, SiGe among them. The channel's gap, which the barrier for electrons subtracts, is unchecked, as are the density, the permittivity and the bonds.", "properties": {}}, "caveats": ["The potential feels no long-range field, and it sets where the ions near the interface end up, and so the interface's dipole. Melting eight pairs again in r²SCAN moved their mean barriers by up to 0.7 eV, and the standard errors leave that out.", "A stack has a gap if r²SCAN gives it over 0.3 eV at its one k-point. The others are averaged in, and the mean is unsound if they are the majority.", "By our own rule, a cell is partly crystallised if its cations' strongest Bragg peak is over half a perfect crystal's. Glassy ones have 0.15 to 0.4 of it, and some lie between.", "The hybrid's gaps of these glasses can miss those of real films by about 2 eV either way. Silica's is 9.9 eV against a measured 8.9 (Afanas'ev and Stesmans, 2000)."], "why_null": "On silicon, melts by this potential put the conduction edges of Al₂O₃, AlN and ZrO₂ 0.9 to 1.7 eV below those from internal photoemission, so such melts' barriers are left null where the cations are mostly Al or mostly Zr.", "against_photoemission": "This very pair wasn't compared. In the check's Al₂O₃ on Si, the insulator's conduction edge over the channel's valence edge is 1.37 eV below the median of 4 series of measurements (whose values span 0.6 eV), and the barrier for holes is 1.87 eV above the median of 6 series of measurements (whose values span 1.0 eV). This design may miss by another amount.", "this_stack": {"electron_barrier_ev": null, "hole_barrier_ev": null, "r2scan_gap_at_one_k_point_ev": 0.906}, "mean_of_all_stacks": {"electron_barrier_ev": null, "hole_barrier_ev": null, "percent_with_a_gap": 100.0}, "partly_crystallised": false, "strongest_bragg_peak_of_the_cations": 0.212, "mean_atom_of_the_channel_faces": {"bonds_to_insulator_anions": 2.0, "bonds_to_insulator_cations": 0.0, "bonds_along_the_face": 0.0, "share_with_under_four_bonds": 0.0}, "largest_force_left_ev_angstrom": 0.067, "quench_ps": 14.1, "structure_from_learned_potential": {"lattice_angstrom": [[10.88, 0.0, 0.0], [0.0, 10.88, 0.0], [0.0, 0.0, 31.454]], "sites_fractional": [["Si", 0.02, 0.0288, 0.4349], ["Si", 0.2321, 0.2289, 0.4344], ["Si", 0.0366, 0.5059, 0.4366], ["Si", 0.2274, 0.7268, 0.4281], ["Si", 0.5233, 0.0105, 0.4372], ["Si", 0.7293, 0.2251, 0.4344], ["Si", 0.5104, 0.5364, 0.4305], ["Si", 0.729, 0.7287, 0.4352], ["Si", 0.1309, 0.3699, 0.3887], ["Si", 0.3743, 0.1159, 0.3933], ["Si", 0.1186, 0.8784, 0.391], ["Si", 0.3725, 0.6301, 0.3839], ["Si", 0.6208, 0.3765, 0.3942], ["Si", 0.8767, 0.1289, 0.3897], ["Si", 0.6277, 0.872, 0.3906], ["Si", 0.879, 0.6166, 0.3954], ["Si", 0.9996, 0.2519, 0.3458], ["Si", 0.25, 0.9971, 0.3473], ["Si", 0.9951, 0.7478, 0.3484], ["Si", 0.2501, 0.4967, 0.3446], ["Si", 0.4971, 0.249, 0.349], ["Si", 0.7522, 0.9995, 0.3469], ["Si", 0.5026, 0.7554, 0.3447], ["Si", 0.7506, 0.4978, 0.349], ["Si", 0.125, 0.125, 0.3027], ["Si", 0.375, 0.375, 0.3027], ["Si", 0.125, 0.625, 0.3027], ["Si", 0.375, 0.875, 0.3027], ["Si", 0.625, 0.125, 0.3027], ["Si", 0.875, 0.375, 0.3027], ["Si", 0.625, 0.625, 0.3027], ["Si", 0.875, 0.875, 0.3027], ["Si", 0.0, 0.0, 0.2594], ["Si", 0.25, 0.25, 0.2594], ["Si", 0.0, 0.5, 0.2594], ["Si", 0.25, 0.75, 0.2594], ["Si", 0.5, 0.0, 0.2594], ["Si", 0.75, 0.25, 0.2594], ["Si", 0.5, 0.5, 0.2594], ["Si", 0.75, 0.75, 0.2594], ["Si", 0.125, 0.375, 0.2162], ["Si", 0.375, 0.125, 0.2162], ["Si", 0.125, 0.875, 0.2162], ["Si", 0.375, 0.625, 0.2162], ["Si", 0.625, 0.375, 0.2162], ["Si", 0.875, 0.125, 0.2162], ["Si", 0.625, 0.875, 0.2162], ["Si", 0.875, 0.625, 0.2162], ["Si", 0.0, 0.25, 0.1729], ["Si", 0.25, 0.0, 0.1729], ["Si", 0.0, 0.75, 0.1729], ["Si", 0.25, 0.5, 0.1729], ["Si", 0.5, 0.25, 0.1729], ["Si", 0.75, 0.0, 0.1729], ["Si", 0.5, 0.75, 0.1729], ["Si", 0.75, 0.5, 0.1729], ["Si", 0.125, 0.125, 0.1297], ["Si", 0.375, 0.375, 0.1297], ["Si", 0.125, 0.625, 0.1297], ["Si", 0.375, 0.875, 0.1297], ["Si", 0.625, 0.125, 0.1297], ["Si", 0.875, 0.375, 0.1297], ["Si", 0.625, 0.625, 0.1297], ["Si", 0.875, 0.875, 0.1297], ["Si", 0.0009, 0.9991, 0.0849], ["Si", 0.2539, 0.2491, 0.0877], ["Si", 0.9968, 0.5021, 0.0854], ["Si", 0.2457, 0.7586, 0.086], ["Si", 0.5012, 0.9968, 0.0867], ["Si", 0.745, 0.2585, 0.086], ["Si", 0.4986, 0.4994, 0.0857], ["Si", 0.7558, 0.7478, 0.0853], ["Si", 0.1375, 0.3835, 0.0465], ["Si", 0.3722, 0.1189, 0.0443], ["Si", 0.1257, 0.8778, 0.0373], ["Si", 0.3754, 0.6349, 0.0461], ["Si", 0.6189, 0.377, 0.0386], ["Si", 0.8774, 0.1364, 0.0458], ["Si", 0.6368, 0.8817, 0.0439], ["Si", 0.8722, 0.6208, 0.0378], ["Si", 0.0258, 0.2451, 0.0067], ["Si", 0.2296, 0.0333, 0.9943], ["Si", 0.0208, 0.7276, 0.9962], ["Si", 0.2377, 0.53, 0.0021], ["Si", 0.5103, 0.2214, 0.0007], ["Si", 0.7378, 0.0348, 0.0019], ["Si", 0.5208, 0.741, 0.0056], ["Si", 0.7178, 0.5221, 0.992], ["Zr", 0.629, 0.8483, 0.8372], ["O", 0.9242, 0.5262, 0.8903], ["O", 0.2053, 0.8225, 0.9008], ["O", 0.7572, 0.9996, 0.5326], ["O", 0.4269, 0.6248, 0.6356], ["Zr", 0.5535, 0.9541, 0.5474], ["O", 0.3313, 0.3342, 0.8119], ["O", 0.9862, 0.9504, 0.7637], ["Al", 0.3308, 0.8476, 0.7041], ["O", 0.7738, 0.9228, 0.865], ["Al", 0.6717, 0.7683, 0.6379], ["O", 0.8094, 0.0111, 0.9572], ["Al", 0.4001, 0.7016, 0.7865], ["O", 0.2076, 0.2904, 0.9082], ["O", 0.2115, 0.1679, 0.6276], ["O", 0.7391, 0.4904, 0.9424], ["O", 0.7935, 0.8269, 0.7879], ["O", 0.0039, 0.7528, 0.8554], ["O", 0.9575, 0.9757, 0.4771], ["O", 0.0156, 0.4355, 0.4811], ["Al", 0.0891, 0.8257, 0.5701], ["Zr", 0.3386, 0.4848, 0.8969], ["Al", 0.6062, 0.0042, 0.6967], ["Al", 0.7585, 0.5613, 0.8925], ["O", 0.9866, 0.4213, 0.7062], ["O", 0.2315, 0.7446, 0.5644], ["O", 0.98, 0.3227, 0.9649], ["O", 0.5411, 0.1141, 0.5771], ["O", 0.7303, 0.242, 0.572], ["O", 0.561, 0.8585, 0.6113], ["O", 0.4377, 0.2439, 0.9566], ["O", 0.4152, 0.6408, 0.891], ["O", 0.2263, 0.4421, 0.7285], ["O", 0.6675, 0.6989, 0.8899], ["O", 0.1129, 0.2637, 0.8128], ["Zr", 0.0687, 0.1555, 0.589], ["O", 0.3916, 0.1482, 0.874], ["O", 0.9368, 0.2428, 0.8787], ["Al", 0.8509, 0.468, 0.7975], ["O", 0.3827, 0.7063, 0.7294], ["Zr", 0.8098, 0.3623, 0.6128], ["O", 0.2044, 0.728, 0.6795], ["O", 0.6195, 0.424, 0.6028], ["O", 0.8882, 0.5333, 0.6332], ["O", 0.7629, 0.5402, 0.7573], ["O", 0.3224, 0.481, 0.546], ["Al", 0.4435, 0.985, 0.78], ["O", 0.7384, 0.5186, 0.8362], ["O", 0.523, 0.317, 0.5206], ["O", 0.4806, 0.3823, 0.8875], ["O", 0.6182, 0.6307, 0.446], ["Zr", 0.8414, 0.8686, 0.7268], ["O", 0.3476, 0.2143, 0.6929], ["O", 0.1212, 0.1384, 0.9895], ["O", 0.0, 0.9206, 0.6829], ["O", 0.0294, 0.7385, 0.6146], ["O", 0.7442, 0.3753, 0.6732], ["Zr", 0.0389, 0.3678, 0.9085], ["O", 0.5059, 0.4881, 0.7798], ["O", 0.1365, 0.6171, 0.4472], ["O", 0.4709, 0.7548, 0.5459], ["O", 0.5519, 0.1306, 0.6659], ["Al", 0.862, 0.8868, 0.5082], ["O", 0.2886, 0.297, 0.4753], ["O", 0.3815, 0.8592, 0.8085], ["O", 0.9744, 0.2594, 0.6346], ["Zr", 0.3157, 0.9356, 0.8757], ["O", 0.1251, 0.1302, 0.4496], ["Zr", 0.3924, 0.1034, 0.621], ["Al", 0.0463, 0.7655, 0.669], ["Al", 0.5222, 0.7396, 0.9128], ["O", 0.2319, 0.96, 0.7273], ["O", 0.702, 0.8752, 0.6805], ["Al", 0.0278, 0.5948, 0.8547], ["O", 0.2999, 0.7695, 0.4709], ["O", 0.9804, 0.7796, 0.9502], ["O", 0.4262, 0.5223, 0.4746], ["Al", 0.5599, 0.5172, 0.6436], ["Zr", 0.7025, 0.1629, 0.7832], ["O", 0.3477, 0.119, 0.7797], ["Zr", 0.929, 0.9107, 0.8254], ["Zr", 0.1103, 0.3206, 0.6788], ["O", 0.2802, 0.6025, 0.8026], ["O", 0.5031, 0.8799, 0.8825], ["O", 0.5849, 0.2584, 0.8227], ["O", 0.4045, 0.2891, 0.5999], ["Zr", 0.8302, 0.5239, 0.6945], ["O", 0.1232, 0.6188, 0.9873], ["O", 0.9891, 0.9758, 0.885], ["O", 0.0811, 0.9804, 0.5784], ["Al", 0.7969, 0.1621, 0.5284], ["Al", 0.3208, 0.1871, 0.9248], ["O", 0.7816, 0.2443, 0.4815], ["O", 0.7695, 0.7858, 0.4804], ["Zr", 0.9003, 0.6387, 0.5793], ["Al", 0.3927, 0.3843, 0.5038], ["Al", 0.0475, 0.8357, 0.9046], ["O", 0.4743, 0.9473, 0.7264], ["O", 0.4737, 0.4318, 0.682], ["Al", 0.5374, 0.237, 0.8763], ["O", 0.5645, 0.7074, 0.7993], ["O", 0.2034, 0.0391, 0.8431], ["Al", 0.2727, 0.3845, 0.5893], ["Al", 0.5004, 0.271, 0.6932], ["O", 0.3712, 0.9678, 0.5749], ["O", 0.6678, 0.1619, 0.8947], ["O", 0.6243, 0.1197, 0.4387], ["Zr", 0.8232, 0.078, 0.8995], ["O", 0.3534, 0.9203, 0.6542], ["O", 0.9003, 0.4571, 0.5584], ["O", 0.758, 0.7289, 0.5933], ["O", 0.5051, 0.9693, 0.4867], ["Al", 0.2629, 0.1832, 0.8269], ["O", 0.9183, 0.7096, 0.7016], ["O", 0.4727, 0.7961, 0.9613], ["O", 0.2832, 0.0362, 0.9437], ["O", 0.562, 0.2539, 0.7451], ["O", 0.0032, 0.5208, 0.8045], ["O", 0.6648, 0.6247, 0.6658], ["O", 0.2994, 0.4829, 0.9586], ["Al", 0.0051, 0.3619, 0.5294], ["Al", 0.9588, 0.2251, 0.8226], ["O", 0.6238, 0.1271, 0.9911], ["Zr", 0.3171, 0.5589, 0.6862], ["O", 0.5901, 0.0117, 0.804], ["Al", 0.6361, 0.5651, 0.793], ["Al", 0.0772, 0.0028, 0.7218], ["O", 0.1175, 0.1616, 0.7201], ["Al", 0.5621, 0.286, 0.5719], ["O", 0.6158, 0.6324, 0.9906], ["O", 0.8471, 0.308, 0.7923], ["Zr", 0.3808, 0.7991, 0.6056], ["Zr", 0.3446, 0.6603, 0.5183], ["Al", 0.278, 0.1204, 0.7289], ["O", 0.2202, 0.4431, 0.6416], ["O", 0.9518, 0.2078, 0.5395], ["O", 0.7309, 0.0475, 0.7324], ["O", 0.9632, 0.7819, 0.5374], ["O", 0.1535, 0.5008, 0.8703], ["O", 0.862, 0.0936, 0.8181], ["Al", 0.4827, 0.3356, 0.7884], ["O", 0.1384, 0.3251, 0.5628], ["Zr", 0.1911, 0.452, 0.7917]]}, "structure_after_r2scan": {"lattice_angstrom": [[10.88, 0.0, 0.0], [0.0, 10.88, 0.0], [0.0, 0.0, 31.454]], "sites_fractional": [["Si", 0.0173, 0.0293, 0.4337], ["Si", 0.2298, 0.2288, 0.4331], ["Si", 0.035, 0.5069, 0.435], ["Si", 0.2264, 0.7264, 0.4264], ["Si", 0.5226, 0.011, 0.4357], ["Si", 0.7277, 0.2255, 0.4331], ["Si", 0.5088, 0.5367, 0.4294], ["Si", 0.7267, 0.7281, 0.4338], ["Si", 0.13, 0.3704, 0.3881], ["Si", 0.3733, 0.1162, 0.3932], ["Si", 0.1171, 0.8788, 0.3908], ["Si", 0.3715, 0.6299, 0.3831], ["Si", 0.6185, 0.3762, 0.3939], ["Si", 0.8747, 0.1295, 0.389], ["Si", 0.6265, 0.8721, 0.3902], ["Si", 0.8776, 0.6171, 0.3951], ["Si", 0.9992, 0.2516, 0.3453], ["Si", 0.2497, 0.997, 0.347], ["Si", 0.9948, 0.7472, 0.3479], ["Si", 0.2496, 0.4962, 0.344], ["Si", 0.4966, 0.248, 0.3485], ["Si", 0.7514, 0.9993, 0.3464], ["Si", 0.5023, 0.7552, 0.3442], ["Si", 0.7497, 0.4975, 0.3487], ["Si", 0.125, 0.125, 0.3027], ["Si", 0.375, 0.375, 0.3027], ["Si", 0.125, 0.625, 0.3027], ["Si", 0.375, 0.875, 0.3027], ["Si", 0.625, 0.125, 0.3027], ["Si", 0.875, 0.375, 0.3027], ["Si", 0.625, 0.625, 0.3027], ["Si", 0.875, 0.875, 0.3027], ["Si", 0.0, 0.0, 0.2594], ["Si", 0.25, 0.25, 0.2594], ["Si", 0.0, 0.5, 0.2594], ["Si", 0.25, 0.75, 0.2594], ["Si", 0.5, 0.0, 0.2594], ["Si", 0.75, 0.25, 0.2594], ["Si", 0.5, 0.5, 0.2594], ["Si", 0.75, 0.75, 0.2594], ["Si", 0.125, 0.375, 0.2162], ["Si", 0.375, 0.125, 0.2162], ["Si", 0.125, 0.875, 0.2162], ["Si", 0.375, 0.625, 0.2162], ["Si", 0.625, 0.375, 0.2162], ["Si", 0.875, 0.125, 0.2162], ["Si", 0.625, 0.875, 0.2162], ["Si", 0.875, 0.625, 0.2162], ["Si", 0.0, 0.25, 0.1729], ["Si", 0.25, 0.0, 0.1729], ["Si", 0.0, 0.75, 0.1729], ["Si", 0.25, 0.5, 0.1729], ["Si", 0.5, 0.25, 0.1729], ["Si", 0.75, 0.0, 0.1729], ["Si", 0.5, 0.75, 0.1729], ["Si", 0.75, 0.5, 0.1729], ["Si", 0.125, 0.125, 0.1297], ["Si", 0.375, 0.375, 0.1297], ["Si", 0.125, 0.625, 0.1297], ["Si", 0.375, 0.875, 0.1297], ["Si", 0.625, 0.125, 0.1297], ["Si", 0.875, 0.375, 0.1297], ["Si", 0.625, 0.625, 0.1297], ["Si", 0.875, 0.875, 0.1297], ["Si", 0.0014, 0.9983, 0.085], ["Si", 0.2538, 0.2486, 0.0875], ["Si", 0.9961, 0.5015, 0.0854], ["Si", 0.247, 0.7565, 0.0858], ["Si", 0.5013, 0.9963, 0.0866], ["Si", 0.7456, 0.2575, 0.0856], ["Si", 0.4991, 0.4984, 0.0855], ["Si", 0.7551, 0.7471, 0.0853], ["Si", 0.1351, 0.3811, 0.0462], ["Si", 0.372, 0.1179, 0.0438], ["Si", 0.1239, 0.8744, 0.0372], ["Si", 0.3747, 0.6313, 0.0452], ["Si", 0.6178, 0.3754, 0.0378], ["Si", 0.8769, 0.1332, 0.0454], ["Si", 0.6349, 0.8789, 0.0435], ["Si", 0.8696, 0.6187, 0.0374], ["Si", 0.0261, 0.2408, 0.0066], ["Si", 0.2286, 0.0293, 0.9953], ["Si", 0.0192, 0.7229, 0.9966], ["Si", 0.235, 0.5261, 0.0022], ["Si", 0.5109, 0.2184, 1.0], ["Si", 0.7365, 0.0313, 0.0022], ["Si", 0.5187, 0.7391, 0.0049], ["Si", 0.7146, 0.5214, 0.9919], ["Zr", 0.6228, 0.8376, 0.8372], ["O", 0.9209, 0.5145, 0.8885], ["O", 0.1996, 0.8141, 0.9011], ["O", 0.7526, 0.998, 0.5314], ["O", 0.4207, 0.6191, 0.635], ["Zr", 0.5496, 0.9502, 0.5456], ["O", 0.3277, 0.3255, 0.811], ["O", 0.9799, 0.9405, 0.7634], ["Al", 0.3258, 0.8428, 0.7037], ["O", 0.7678, 0.9156, 0.8636], ["Al", 0.6654, 0.7625, 0.6371], ["O", 0.807, 0.004, 0.957], ["Al", 0.3954, 0.695, 0.7857], ["O", 0.2065, 0.2827, 0.9063], ["O", 0.2075, 0.1694, 0.6266], ["O", 0.7387, 0.4844, 0.9424], ["O", 0.7889, 0.8148, 0.7868], ["O", 0.0001, 0.7429, 0.8549], ["O", 0.9547, 0.977, 0.4765], ["O", 0.0133, 0.4372, 0.4799], ["Al", 0.0838, 0.8226, 0.5696], ["Zr", 0.3352, 0.4776, 0.8971], ["Al", 0.5999, 0.9981, 0.6966], ["Al", 0.755, 0.5519, 0.8921], ["O", 0.9837, 0.4152, 0.7032], ["O", 0.2263, 0.742, 0.5634], ["O", 0.9777, 0.3148, 0.9638], ["O", 0.5369, 0.1107, 0.577], ["O", 0.7266, 0.2388, 0.5698], ["O", 0.5552, 0.8535, 0.611], ["O", 0.4405, 0.2382, 0.9546], ["O", 0.4104, 0.6346, 0.8918], ["O", 0.221, 0.435, 0.7274], ["O", 0.663, 0.6899, 0.8888], ["O", 0.1103, 0.2532, 0.8125], ["Zr", 0.0648, 0.153, 0.5873], ["O", 0.3892, 0.1427, 0.8742], ["O", 0.9354, 0.2317, 0.8781], ["Al", 0.8477, 0.4589, 0.7972], ["O", 0.377, 0.7015, 0.7286], ["Zr", 0.8067, 0.3575, 0.6108], ["O", 0.1959, 0.7187, 0.6793], ["O", 0.615, 0.4179, 0.6021], ["O", 0.8787, 0.5306, 0.6314], ["O", 0.7603, 0.5304, 0.7566], ["O", 0.3194, 0.479, 0.5454], ["Al", 0.4375, 0.9764, 0.7801], ["O", 0.7346, 0.5106, 0.8354], ["O", 0.5188, 0.315, 0.5193], ["O", 0.4798, 0.3796, 0.8855], ["O", 0.6163, 0.6303, 0.4455], ["Zr", 0.8351, 0.8593, 0.726], ["O", 0.339, 0.2103, 0.6939], ["O", 0.123, 0.1368, 0.9876], ["O", 0.9924, 0.9121, 0.6831], ["O", 0.0227, 0.7338, 0.6135], ["O", 0.7422, 0.3664, 0.6716], ["Zr", 0.0363, 0.3581, 0.9079], ["O", 0.5045, 0.477, 0.7782], ["O", 0.1358, 0.6173, 0.4466], ["O", 0.4668, 0.7552, 0.5445], ["O", 0.5429, 0.1241, 0.6658], ["Al", 0.8586, 0.8861, 0.5066], ["O", 0.2845, 0.2966, 0.4746], ["O", 0.3768, 0.8497, 0.8076], ["O", 0.9707, 0.2545, 0.633], ["Zr", 0.3123, 0.9297, 0.8792], ["O", 0.1219, 0.1309, 0.4485], ["Zr", 0.3877, 0.0994, 0.62], ["Al", 0.039, 0.758, 0.6682], ["Al", 0.5196, 0.7309, 0.9139], ["O", 0.2253, 0.9535, 0.7269], ["O", 0.695, 0.8689, 0.6799], ["Al", 0.026, 0.5851, 0.8539], ["O", 0.2993, 0.7691, 0.4697], ["O", 0.975, 0.7718, 0.9501], ["O", 0.4242, 0.5218, 0.4738], ["Al", 0.553, 0.5108, 0.6427], ["Zr", 0.698, 0.1516, 0.7843], ["O", 0.3415, 0.1095, 0.7802], ["Zr", 0.923, 0.8991, 0.8248], ["Zr", 0.1099, 0.3122, 0.6774], ["O", 0.2764, 0.5936, 0.8008], ["O", 0.499, 0.8705, 0.8821], ["O", 0.5803, 0.2476, 0.8229], ["O", 0.3999, 0.2845, 0.5983], ["Zr", 0.8257, 0.5148, 0.6932], ["O", 0.1232, 0.6165, 0.986], ["O", 0.9836, 0.9653, 0.8837], ["O", 0.0786, 0.9768, 0.5796], ["Al", 0.7941, 0.1601, 0.526], ["Al", 0.3185, 0.1811, 0.9254], ["O", 0.7827, 0.2468, 0.48], ["O", 0.7667, 0.7848, 0.4792], ["Zr", 0.8933, 0.6356, 0.5774], ["Al", 0.3891, 0.3837, 0.5026], ["Al", 0.0418, 0.8265, 0.9046], ["O", 0.4676, 0.9418, 0.7259], ["O", 0.4685, 0.4242, 0.6809], ["Al", 0.5349, 0.2315, 0.8775], ["O", 0.5595, 0.6976, 0.7983], ["O", 0.2028, 0.0303, 0.8447], ["Al", 0.2686, 0.3808, 0.588], ["Al", 0.4931, 0.2643, 0.6937], ["O", 0.3669, 0.965, 0.5744], ["O", 0.667, 0.156, 0.894], ["O", 0.6247, 0.1189, 0.4401], ["Zr", 0.8206, 0.0699, 0.8996], ["O", 0.3454, 0.9125, 0.6533], ["O", 0.8982, 0.452, 0.5575], ["O", 0.7513, 0.7248, 0.5921], ["O", 0.5013, 0.9684, 0.4856], ["Al", 0.2606, 0.175, 0.8282], ["O", 0.9114, 0.7013, 0.7003], ["O", 0.4678, 0.7962, 0.9609], ["O", 0.2827, 0.0287, 0.944], ["O", 0.556, 0.2433, 0.7452], ["O", 0.0005, 0.5119, 0.8034], ["O", 0.6583, 0.6182, 0.6645], ["O", 0.2934, 0.4732, 0.9582], ["Al", 0.0023, 0.3591, 0.5272], ["Al", 0.956, 0.2149, 0.8221], ["O", 0.6239, 0.1236, 0.9895], ["Zr", 0.3094, 0.5539, 0.6856], ["O", 0.5844, 0.0012, 0.8038], ["Al", 0.6327, 0.5559, 0.792], ["Al", 0.0702, 0.9955, 0.7216], ["O", 0.1108, 0.1541, 0.7194], ["Al", 0.5579, 0.2818, 0.5705], ["O", 0.6124, 0.6322, 0.9862], ["O", 0.8442, 0.2989, 0.7923], ["Zr", 0.3756, 0.7949, 0.6042], ["Zr", 0.3409, 0.659, 0.5162], ["Al", 0.2708, 0.114, 0.7296], ["O", 0.2159, 0.4375, 0.6404], ["O", 0.9489, 0.205, 0.5382], ["O", 0.724, 0.0399, 0.7323], ["O", 0.9578, 0.7817, 0.5368], ["O", 0.1525, 0.4923, 0.8688], ["O", 0.8591, 0.0838, 0.8174], ["Al", 0.4798, 0.3261, 0.7887], ["O", 0.1354, 0.3217, 0.561], ["Zr", 0.1878, 0.4425, 0.7911]]}, "definitions": "The barrier for holes is the channel's valence edge less the insulator's, and that for electrons is the insulator's conduction edge less the channel's. By our own rule, the glass's valence edge passes over one filled level for every 20 anions, which in oxides usually puts it 0.2 to 0.7 eV under the highest, and with nitrogen can put it further. Its conduction edge passes over up to as many empty levels that are spread over fewer than ten atoms.", "run_times": ["r²SCAN and HSE06 on the channel's crystal in our DFT code (8 atoms): 26 s on 16 vCPUs (Intel Xeon).", "melt, quench and vibrations of the glass with PET-MAD, 6 runs (108 atoms): 985 to 3,198 s each on 4 vCPUs (AMD EPYC, Intel Xeon).", "r²SCAN relaxation of the glass in our DFT code, 6 runs (108 atoms): 69 to 282 s each on 16 vCPUs (AMD EPYC, Intel Xeon).", "levels of the glass in our DFT code, once with HSE06 and twice with dielectric-dependent PBE0, 6 runs (108 atoms): 236 to 320 s each on 16 vCPUs (AMD EPYC).", "melt and quench of the insulator on the channel with PET-MAD, 10 runs (231 atoms): 804 to 1,503 s each on 16 vCPUs (AMD EPYC, Intel Xeon).", "r²SCAN relaxation of the stack in our DFT code, 10 runs (231 atoms): 102 to 413 s each on 16 vCPUs (AMD EPYC, Intel Xeon)."]}